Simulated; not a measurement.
{"formula": "In4Te3", "space_group": "Pnnm", "property": "relaxed structure and ground state", "method": {"name": "vdW-DF2", "program": "VASP 6.6.1", "in_general": "The crystal is relaxed with density functional theory in VASP, a plane-wave PAW code, using vdW-DF2, a nonlocal van der Waals functional, with spin. DFT starts from a learned potential's guess (PET-MAD or PET-OMat) where that lies near the starting structure, and from the starting structure too where the guess goes far. A few collinear magnetic orders are tried wherever a moment survives, and the relaxation keeps the starting symmetry unless such an order lowers it. All this is at 0 K, for perfectly ordered crystals, without zero-point energy, spin–orbit coupling or a Hubbard U. VASP gives the energies, forces and stresses, and our own optimiser moves the atoms and the cell, with the stress corrected for the finite cutoff.", "caveats": ["Spin–orbit coupling, which is left out, may narrow or close this gap. In our tests on 257 tellurides, pooled over methods from PBE and r²SCAN to hybrids and G₀W₀, it took 0.2 eV off the gap in the median, and up to 0.6."]}, "values": {"volume_Å3_per_atom": 38.73, "density_g_per_cm3": 5.16, "formation_energy_eV_per_atom": -0.349, "band_gap_eV": 0.06, "least_direct_gap_eV": 0.06, "magnetic_order": "none"}, "structure": {"cell": {"a": 13.647, "b": 17.057, "c": 4.658}, "sites": [["In", "4g", 0.0247, 0.1861, 0], ["In", "4g", 0.1132, 0.4298, 0], ["In", "4g", 0.148, 0.0439, 0], ["In", "4g", 0.1611, 0.7201, 0], ["Te", "4g", 0.3548, 0.435, 0], ["Te", "4g", 0.356, 0.105, 0], ["Te", "4g", 0.3669, 0.7778, 0]], "relaxed_in": "vdW-DF2", "starting_structure": "a measured one from the Crystallography Open Database", "before_relaxation": {"space_group": "Pnnm", "cell": {"a": 12.756, "b": 15.63, "c": 4.441}, "sites": [["In", "4g", 0.0248, 0.1831, 0], ["In", "4g", 0.1019, 0.4276, 0], ["In", "4g", 0.1459, 0.036, 0], ["In", "4g", 0.1551, 0.7154, 0], ["Te", "4g", 0.3519, 0.4223, 0], ["Te", "4g", 0.3605, 0.0965, 0], ["Te", "4g", 0.3626, 0.7739, 0]]}}, "measured": ["Measured at an unlisted temperature: a = 12.756 Å, b = 15.630 Å and c = 4.441 Å (Hogg and Sutherland, Acta Crystallographica B 29, 2483, 1973; COD 2106339). The relaxed volume is 22.5% larger. In the measured cell, the relaxed fractional coordinates put every atom within 0.21 Å of its measured place."], "notes_on_the_results": {"notes": ["Relaxed In₄Te₃: space group Pnnm, 28 atoms in the primitive cell, 38.73 Å³ per atom, 5.16 g/cm³", "Neighbours: In1 has 2 In at 2.95 and 3.00 Å and 2 Te at 3.17 Å [2 more Te at 3.88 Å]. In2 has 5 Te (1 at 3.30, 2 at 3.50 and 2 at 3.81 Å) [2 more Te at 4.25 Å]. In3 has 1 In at 2.95 Å and 3 Te (2 at 2.98 and 1 at 3.02 Å) [InTe₃, with angles of 103°]. In4 has 3 Te (1 at 2.98 and 2 at 3.06 Å) and 1 In at 3.00 Å [InTe₃, with angles of 99 and 107°]. Te1 has 3 In (2 at 2.98 and 1 at 3.30 Å). Te2 has 5 In (1 at 3.02, 2 at 3.06 and 2 at 3.81 Å). Te3 has 5 In (1 at 2.98, 2 at 3.17 and 2 at 3.50 Å).", "DFT ends in this structure both from the starting structure and from a learned potential's guess.", "Formation energy: −0.349 eV per atom, from tetragonal In (space group I4/mmm) and trigonal Te (space group P3_121).", "Magnetism: no moments survive from a start with parallel spins.", "Band gap (vdW-DF2): 0.06 eV, direct, at a point near k = (0.07, 0, 0). Spin–orbit coupling, which is left out, may narrow or close this gap. In our tests on 257 tellurides, pooled over methods from PBE and r²SCAN to hybrids and G₀W₀, it took 0.2 eV off the gap in the median, and up to 0.6. Here k is in the reciprocal axes of the conventional cell."]}, "run_times": {"this_calculation": ["The learned potential PET-MAD, first guess at the structure, which DFT may not use (28 atoms): 17 s on 4 vCPUs (AMD EPYC).", "VASP, vdW-DF2 single point, 2 runs (28 atoms, 6 k-points, spin-polarised, light settings): 2.8 to 3.2 min each on 32 vCPUs (AMD EPYC).", "The learned potential PET-OMat, finite-difference Hessian to precondition DFT's relaxation, 4 runs (28 atoms): 14 to 19 s each on 4 vCPUs (AMD EPYC), summing to 64 s.", "VASP, vdW-DF2 relaxation, 4 runs (28 atoms): from 10 min (8 k-points, 4 steps) to 41 min (24 k-points, 6 steps) on 32 vCPUs (AMD EPYC), summing to 1.7 h.", "VASP, vdW-DF2 single point with band energies (28 atoms, 60 k-points, bands at 90 k-points): 38 min on 32 vCPUs (AMD EPYC).", "Together these used 77 vCPU-hours."]}}